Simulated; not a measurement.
{"formula": "LaAsTe", "space_group": "Pnma", "property": "band gap", "method": {"name": "HSE06, without phonons or spin–orbit coupling, but for the values that name the coupling", "program": "dft"}, "notes": ["HSE06's band edges were sought on its k-mesh, at points where the ground state's bands lie at or near their edges, and where its own levels pointed to a narrower gap. So a place that symmetry doesn't fix is usually taken from those bands, and is only rough.", "The change that spin–orbit coupling makes to the gap is from HSE06 made self-consistent with it.", "Coordinates of k are in the reciprocal axes of the conventional cell."], "structure": {"cell": {"a": 7.902, "b": 4.179, "c": 10.343}, "sites": [["La", "4c", 0.2233, 0.25, 0.1559], ["As", "4c", 0.0879, 0.25, 0.4615], ["Te", "4c", 0.0919, 0.25, 0.8491]], "relaxed_in": "r²SCAN+rVV10", "starting_structure": "a measured one from the Crystallography Open Database"}, "values": {"band_gap_eV": 0.44, "gap_type": "indirect", "valence_top_at": "near k = (0.33, 0, 0)", "conduction_bottom_at": "zone-boundary point k = (0.5, 0, 0.5)", "least_direct_gap_eV": 0.48, "least_direct_gap_at": "zone-boundary point k = (0.5, 0, 0.5)", "band_gap_with_spin_orbit_eV": 0.39, "least_direct_gap_with_spin_orbit_eV": 0.43}, "ground_state": {"method": "r²SCAN+rVV10", "program": "dft", "energy_above_hull_meV_per_atom": 0, "band_gap_eV": 0.22, "band_gap_with_spin_orbit_eV": 0.19, "magnetic_order": "none"}, "notes_on_the_results": {"notes": ["The coupling changes the ground state's gap, and its direct gaps on average, by so little that the bands are taken not to be inverted by it."], "on_the_method": {"known_error": "In our tests on 27 semiconductors to which it gave under 1 eV, HSE06 missed the measured gap by 0.2 eV on average."}}, "run_times": {"this_property": ["HSE06 single point with band energies, 6 runs (12 atoms): from 22 s (18 k-points, bands at 1 k-point) to 57 s (48 k-points, bands at 4 k-points) on 16 vCPUs (AMD EPYC), summing to 3.6 min.", "HSE06+SOC single point with band energies, 2 runs (12 atoms, 30 k-points): 6.3 min (bands at 1 k-point) and 8.1 min (bands at 7 k-points) on 16 vCPUs (AMD EPYC).", "Together these used 4.8 vCPU-hours."]}}